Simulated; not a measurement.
{"formula": "Nd2Pt2O7", "space_group": "Fd-3m", "property": "surface energy and band edges", "of": {"face": "(1 1 0)", "terminations": ["2 O, with NdPt at 0.30 Å beneath it as cut", "NdPtO3, with 2 O at 1.54 Å beneath it as cut"]}, "method": {"name": "r²SCAN on a slab", "program": "our DFT code", "known_error": "We haven't tested such a face's values against measurement."}, "notes": ["The surface stress is rough: in our test on one face of a metal, it went from 0.8 to 1.9 N/m with the mesh and the thickness.", "The cut breaks 10.4 Nd–O (2.26 to 2.53 Å) and 7.8 Pt–O (2.04 Å) bonds per nm², for the two new faces together.", "The slab's two sides differ, so its energy and stress are their means, and any pair of numbers is in the order of the terminations.", "The slab is bare and stoichiometric. A learned potential (PET-OMat) chose its cut and starting positions, from which r²SCAN relaxed it, with its middle held. A reconstruction may have been missed.", "The values leave out spin–orbit coupling.", "The remaining notes are on the crystal's structure and ground state.", "Nd is calculated as trivalent, with its 4f electrons held in the core, so their moment and levels are left out. Its PAW file is pslibrary's, regenerated with an added f projector that was set by agreement with VASP.", "In our tests on compounds of Rh, Ir, Pd, Pt or Au with oxygen or a halogen, the gap in r²SCAN was typically 30 to 50% narrower than HSE06's, which may itself be too wide.", "The ground state's values with spin–orbit coupling are our DFT code's without it, plus the changes that VASP finds in r²SCAN, since our DFT code can't add it with our PAW files that hold 4f electrons in the core."], "caution": "Some of these results are doubtful; see the notes after them.", "structure": {"origin_choice": 2, "cell": {"a": 10.428}, "sites": [["Nd", "16c", 0, 0, 0], ["Pt", "16d", 0.5, 0.5, 0.5], ["O", "8a", 0.125, 0.125, 0.125], ["O", "48f", 0.4161, 0.125, 0.125]], "relaxed_in": "r²SCAN", "starting_structure": "a measured one from the Crystallography Open Database", "slab": {"atoms": 110, "thickness_A": 18.4, "surface_cell": {"a": 7.37, "b": 10.43, "gamma": 90.0}}}, "values": {"mean_surface_energy_J_per_m2": 1.62, "ionisation_energy_eV": null, "electron_affinity_eV": null, "mean_tensile_surface_stress_averaged_over_directions_N_per_m": -1.5, "outer_atoms_move_out_from_slab_middle_A": [{"O": -0.08}, {"Nd": 0.0, "Pt": -0.73, "O": {"least": -0.68, "greatest": 0.2}}]}, "ground_state": {"method": "r²SCAN", "program": "our DFT code", "energy_above_hull_meV_per_atom": 0, "magnetic_order_without_4f_moments": "none"}, "notes_on_the_results": {"notes": ["Once relaxed, the slab seems to have an electric field inside, which tilts its levels from one face to the other. So its levels are unreliable, and aren't given as values.", "The slab has no gap, because its faces have states of their own or charge passes between them. Moments or a larger reconstruction could open a gap and lower the energy.", "Another cut of this face, which the learned potential puts about as low or lower, wasn't calculated to the end or failed a check."]}, "run_times": {"this_property": ["The learned potential PET-OMat, first guess at the structure, which DFT may not use (22 atoms): 9 s on 4 vCPUs (Intel Xeon).", "The learned potential PET-OMat, screening and relaxations of candidate slabs, 5 runs: from 96 s (at most 128 atoms, 1 face) to 3.5 min (at most 128 atoms, 7 faces) on 16 vCPUs, summing to 12 min.", "Our DFT code, r²SCAN single point, 26 runs: from 15 s (66 atoms, 6 k-points, cell with vacuum) to 18 min (176 atoms, 32 k-points, cell with vacuum) on 16 vCPUs, summing to 1.7 h.", "Our DFT code, r²SCAN single point, 4 runs: from 11 s (22 atoms, 36 k-points) to 40 s (44 atoms, 9 k-points, cell with vacuum) on 4 vCPUs, summing to 99 s.", "Our DFT code, r²SCAN relaxation in a fixed cell, 12 runs (cell with vacuum): from 25 s (44 atoms, 9 k-points, 9 steps) to 15 min (176 atoms, 15 k-points, 9 steps) on 16 vCPUs, summing to 45 min.", "Our DFT code, HSE06 single point, 2 runs: 28 s (22 atoms, 4×4×4 k-mesh) and 18 min (44 atoms, 9 k-points, cell with vacuum) on 16 vCPUs.", "Our DFT code, HSE06 single point (110 atoms, 6 k-points, cell with vacuum): 4.9 h on 32 vCPUs (Intel Xeon).", "Our DFT code, r²SCAN single point with band energies, 2 runs (22 atoms, bands at 1 k-point): 7 s (3×3×3 k-mesh) and 9 s (4×4×4 k-mesh) on 4 vCPUs (Intel Xeon).", "Our DFT code, r²SCAN single point with band energies (66 atoms, 64 k-points, bands at 16 k-points, cell with vacuum): 1.8 min on 16 vCPUs (AMD EPYC).", "Our DFT code, HSE06 single point, unfinished (66 atoms, 6 k-points, cell with vacuum): 5.0 h on 16 vCPUs (Intel Xeon).", "Our DFT code, HSE06 single point, out of memory (110 atoms, 6 k-points, cell with vacuum): 1.9 min on 16 vCPUs (Intel Xeon).", "Together these used 284 vCPU-hours.", "These runs were for 6 cuts of its faces together."]}}